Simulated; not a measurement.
{"formula": "BaCeCuSeS2", "space_group": "Cmcm", "property": "effective masses", "method": {"name": "r²SCAN+rVV10 without spin–orbit coupling or phonons, as the bare bands' conductivity masses, averaged over each edge's carriers at 300 K", "program": "The DFT code and BoltzTraP2 26.3.1", "known_error": "We have no test on magnets or on bands as narrow as its holes', whose masses depend strongly on the functional, and whose real carriers often hop as small polarons."}, "notes": ["A carrier's mass is the harmonic mean over directions.", "The distance to the next band is the least at one k-point, among the states within 0.1 eV of the edge.", "The masses are averaged over magnetic domains.", "The moments are held in their order, which a real crystal may have lost at 300 K. Another order, even of nearly the same energy, can halve or double a heavy mass.", "Values are capped at 50 mₑ. A heavier mass is only rough, and the interpolation's noise can make it far too light.", "The remaining notes are on the crystal's structure and ground state.", "r²SCAN leaves the 4f electron of trivalent Ce at the Fermi level, which can make an insulator a metal. A partly filled 4f shell has several states in r²SCAN, and a calculation can end in one that is up to 0.1 eV per atom above the lowest.", "Beside the open 4f shell of trivalent Ce, Eu or Yb, the gap in r²SCAN+rVV10 usually opens at the 4f levels, and was 4 to 8 times too narrow in our tests on five oxides.", "r²SCAN+rVV10 can choose the wrong magnetic order, or give one to a crystal that really has none."], "caution": "Some of these results are doubtful; see the notes after them.", "structure": {"cell": {"a": 4.149, "b": 13.63, "c": 10.921}, "sites": [["Ba", "4c", 0, 0.2446, 0.25], ["Ce", "4a", 0, 0, 0], ["Cu", "4c", 0, 0.5323, 0.25], ["Se", "4c", 0, 0.9259, 0.25], ["S", "8f", 0, 0.3691, 0.5765]], "relaxed_in": "r²SCAN+rVV10", "starting_structure": "a calculated one from the Open Quantum Materials Database"}, "values": {"electron_mass_mₑ": 0.76, "electron_masses_by_direction_mₑ": {"along a": 0.47, "along b": 1.1, "along c": 1.1}, "electron_density_of_states_mass_mₑ": 0.83, "effective_density_of_conduction_states_at_300_K_per_cm3": 1.9e+19, "distance_to_the_next_conduction_band_of_its_spin_eV": 0.31, "hole_mass_mₑ": "over 50", "hole_masses_by_direction_mₑ": {"along a": "over 50", "along c": "over 50", "along b": "over 50"}, "hole_density_of_states_mass_mₑ": 32, "effective_density_of_valence_states_at_300_K_per_cm3": 4.5e+21, "distance_to_the_next_valence_band_of_its_spin_eV": 0.0}, "ground_state": {"method": "r²SCAN+rVV10", "program": "dft", "energy_above_hull_meV_per_atom": 16, "magnetic_order": "antiferromagnetic", "kind_of_order_is_decided_in_this_method": false}, "notes_on_the_results": {"notes": ["Holes: 210 mₑ along a, 510 along c and 510 along b, with a harmonic mean of 340. Their density-of-states mass, with all bands and valleys, is 31.7 mₑ. At the edge's own wavevector, the next band of its spin lies 0.02 eV lower. Among the states within 0.1 eV of the edge, that vertical distance falls to zero.", "The gap of these bands, 0.40 eV, is well under HSE06's, 2.18, so their edges may be other states than the real ones, or have other shapes.", "The conduction band may be cerium's 4f, which r²SCAN misplaces.", "The magnetic cell is twice as large as the crystal's primitive cell. That folds the bands, so the next band can be the same one, brought from another wavevector.", "The remaining notes are on the crystal's structure and ground state.", "The magnetic order is undecided, since the states that were compared may fill their orbitals differently."]}, "run_times": {"this_property": ["r²SCAN+rVV10 single point with band energies, 7 runs (24 atoms, 144 k-points, spin-polarised): from 20 min (bands at 35 k-points) to 35 min (bands at 320 k-points) on 16 vCPUs (Intel Xeon), summing to 3.3 h.", "BoltzTraP2, band interpolation and Boltzmann transport (24 atoms, 8 bands, 394 irreducible k-points): 9 s on 4 vCPUs (AMD EPYC).", "Together these used 53 vCPU-hours."]}}